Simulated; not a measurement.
{"formula": "Zr3NiN", "space_group": "Cmcm", "property": "electric field gradients and quadrupole couplings", "method": {"name": "r²SCAN", "program": "our DFT code", "known_error": "In our tests on 74 crystals, 83 quadrupole couplings of various elements lay typically 10% from the measured ones, and within 25% four times in five, though small ones can be far off."}, "notes": ["The gradients are for atoms at rest. Vzz is the tensor's principal value of largest size. A coupling is the size of eQVzz/h, for the isotope's tabulated quadrupole moment Q (Stone, IAEA, INDC(NDS)-0833, 2021). A site's number counts its element's sites in the structure's order.", "The gradient at Ni is less sure than the known error says. In our repeats of gradients over 0.3 × 10²¹ V/m² that passed our other checks, our DFT code's and VASP's sizes differed by over a quarter at 17 of 48 sites of Ni and 12 of 44 of Ir, against 4% of all others."], "caution": "Some of these results are doubtful; see the notes after them.", "structure": {"cell": {"a": 3.309, "b": 11.093, "c": 8.8}, "sites": [["Zr", "4c", 0, 0.0648, 0.25], ["Zr", "8f", 0, 0.3684, 0.0616], ["Ni", "4c", 0, 0.7511, 0.25], ["N", "4a", 0, 0, 0]], "relaxed_in": "r²SCAN", "starting_structure": "a calculated one from the Alexandria database"}, "values": {"sites": {"Zr1": {"Vzz_1e21_V_per_m2": -5.39, "asymmetry": 0.84, "isotope": "91Zr", "quadrupole_coupling_size_MHz": 22.9, "highest_NQR_line_MHz": 6.22}, "Zr2": {"Vzz_1e21_V_per_m2": 5.05, "asymmetry": 0.4, "isotope": "91Zr", "quadrupole_coupling_size_MHz": 21.5, "highest_NQR_line_MHz": 6.26}, "Ni": {"Vzz_1e21_V_per_m2": -4.26, "asymmetry": 0.85, "isotope": "61Ni", "quadrupole_coupling_size_MHz": 16.7, "highest_NQR_line_MHz": 9.29}, "N": {"Vzz_1e21_V_per_m2": -0.43, "asymmetry": 0.77, "Vzz_axis": "at 47° to its shortest bond (to Zr)", "isotope": "14N", "quadrupole_coupling_size_MHz": 0.213, "highest_NQR_line_MHz": 0.201}}}, "ground_state": {"method": "r²SCAN", "program": "our DFT code", "energy_above_hull_meV_per_atom": 0, "magnetic_order": "none"}, "notes_on_the_results": {"notes": ["By Löwdin's projections, N's p orbital along the axis of Vzz holds 1.41 electrons, and the two across it 1.40 each on average. These counts move charge from anions to cations, so they compare only between sites with like neighbours, and to about 0.03 electron. In our tests an imbalance of under 0.2 electron followed the gradient poorly.", "At Zr1, Zr2 and Ni, a coarser mesh of k-points may change the gradient by up to a quarter, or by 0.04 × 10²¹ V/m² where it is small.", "Where the asymmetry is near 1, Vzz's sign and axis say little."]}, "run_times": {"this_property": ["Our DFT code, r²SCAN single point with electric field gradients, 2 runs (10 atoms): 10 s (1,176 k-points) and 21 s (2,430 k-points) on 16 vCPUs (AMD EPYC).", "Our DFT code, r²SCAN single point (10 atoms, 600 k-points): 34 s on 4 vCPUs (AMD EPYC).", "Together these used 11 vCPU-minutes."]}}